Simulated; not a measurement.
{"material": "amorphous SiO₂/largely crystalline HfO₂ with an oxide layer of Ca, at 3.6×10¹⁴ cations/cm²", "family": "thinner and thicker dipole layers between amorphous silica and largely crystalline hafnia", "design": {"dopant": "Ca", "codopant": null, "share": 50, "cations": 4}, "added_cations_1e14_per_cm2": {"Ca": 3.63}, "method": "Learned potentials made this structure. NEP89 quenched the two films, and PET-MAD relaxed them, and then, with every mass set to 25 u, melted the middle of the stack at 5000 K, held it at 3200 K for 4.5 ps, cooled it to 1400 K in 9 ps and then to 100 K, and relaxed it. r²SCAN at 500 eV (PAW, Γ point, dipole correction) then relaxed it for up to 12 steps, towards 0.12 eV/Å. Atoms tagged 0 stayed where the potentials put them, and those tagged 2 moved as one body. The undoped stacks' and crystalline oxides' values were calculated beforehand in the DFT code, with the same PAW files. A threshold shift is the vacuum step of a blank, which is the same stack with a layer of HfO₂, less this stack's. The blank's layer has as many cations as this one. What HSE06 adds to the blank is taken from a blank with eight. No cell was tested for whether bonds still join the silica to the hafnia.", "check_against_measurements": "At this dose the method failed its check. With La, Al and Y, mean shifts from the blank were 0.165 V off, where predicting no shift gives 0.166, though the three came out in the measured order. From the stack with no layer, which wasn't the check's zero, they were 0.05 V off. The measured values were interpolated or scaled from other doses, and the other elements and quantities are unchecked at this one. No measured shift was compared for Ca.", "limits": "There is no silicon channel, gate metal or fixed charge, and the layer was put at the interface by hand. The potentials have no explicit long-range electrostatics. PET-MAD's energies favour large dipoles more than r²SCAN's do, so it probably exaggerates differences between layers. The slab's free faces can set its gap. The melt's height is fixed by an assumed volume for each oxide, which the added thickness mostly repeats.", "note": "This is one small glass. Its step scatters from glass to glass by 0.6 to 1.2 V, depending on the layer, so only the mean of many is a prediction. A state's shares are as the DFT code divides it among the atoms, and another division would give other shares.", "zero_of_the_shifts": "The blank only adds HfO₂ to HfO₂, which should shift nothing, yet its vacuum step lies 0.21 ± 0.05 V from that of the stack with no layer, for an unknown cause. So the zero of these shifts is unsure by about that much, and those from the blank were mostly more negative than the measured ones.", "threshold_shift_of_all_cells_V": {"mean": -0.455, "standard_error": 0.08, "cells": 128, "mean_from_the_stack_with_no_layer": -0.241}, "r2SCAN": {"vacuum_step_hafnia_less_silica_eV": 0.772, "slab_gap_eV": 4.333, "highest_filled_state_shares": {"Si": 0.0, "O": 0.95, "Hf": 0.05, "Ca": 0.0}, "lowest_empty_state_shares": {"Si": 0.08, "O": 0.52, "Hf": 0.37, "Ca": 0.03}, "threshold_shift_V": -1.271, "largest_force_left_eV_per_angstrom": 0.092, "dopants": {"Ca": {"effective_coordination_number": 5.28, "oxygen_bond_angstrom": 2.362, "share_of_its_oxygens_on_Si": 0.72, "share_of_its_oxygens_on_Hf": 0.67}}, "Si_O_Si_bridges": 40, "oxygens_on_one_Si": 16, "O_O_bonds": 0}, "structure_from_the_learned_potentials": {"cell_angstrom": [10.5, 10.5, 28.0], "elements": "Si O O Si Si Si Si O O Si Si O Si O O O O O O Si O O Si O O O O Si O Si O Si O O O O O O Si O O O Si O Si O Si Si O Si O Si Si O O Si O O O O O O O Si O Si O O O O O O O O O O Hf O O O O O O Hf Hf O Hf Hf Hf Hf O Hf O O Hf Hf Hf O O O O O O Hf Hf O O O O O O O Hf O O Hf O O O O O Hf O Hf O O O O O O O Hf O Hf O Hf Hf O O O Hf O Hf Hf Ca Ca O O O Ca Ca O", "tags": "11100111110010101000110110011010100010101011100001110010100110110111010111121121121111111211121121112122112111212211122121112212122112112111221111111111", "positions_angstrom": [[1.488, 2.445, 14.998], [4.243, 4.656, 10.346], [4.991, 9.244, 13.402], [3.596, 3.694, 6.394], [5.059, 10.08, 8.214], [9.412, 5.856, 14.785], [3.325, 5.746, 11.2], [8.382, 0.429, 14.524], [10.342, 5.697, 13.382], [2.304, 8.518, 11.675], [6.963, 6.134, 7.981], [6.933, 4.547, 8.272], [10.044, 9.323, 10.792], [4.485, 0.013, 5.004], [6.158, 3.931, 13.014], [4.47, 0.942, 7.518], [2.775, 10.107, 11.537], [0.477, 1.61, 7.661], [4.698, 9.013, 7.066], [1.615, 8.083, 6.853], [3.223, 5.103, 12.65], [10.201, 5.83, 9.112], [4.222, 6.594, 6.347], [0.033, 4.232, 11.163], [1.819, 4.041, 14.948], [10.227, 4.294, 7.003], [6.672, 10.283, 8.38], [5.944, 7.918, 13.304], [4.898, 1.039, 12.023], [5.058, 1.201, 6.0], [7.64, 3.621, 10.631], [3.952, 9.093, 5.602], [10.082, 10.419, 9.564], [4.401, 7.62, 5.066], [2.312, 8.982, 5.644], [0.42, 6.954, 6.78], [3.481, 7.412, 11.273], [8.428, 6.353, 7.279], [4.229, 3.265, 9.466], [5.656, 6.439, 7.089], [1.957, 8.327, 13.241], [4.059, 3.789, 7.942], [3.909, 0.578, 10.837], [3.361, 2.022, 10.172], [7.117, 3.222, 9.153], [4.502, 2.638, 5.55], [7.608, 0.792, 7.482], [0.862, 3.185, 7.478], [8.03, 2.126, 8.353], [7.638, 7.236, 10.81], [5.471, 1.536, 14.605], [0.765, 4.893, 9.881], [9.959, 5.845, 7.519], [2.048, 3.235, 6.378], [8.667, 8.474, 10.629], [10.395, 0.1, 7.915], [6.957, 6.936, 9.379], [1.39, 3.783, 8.905], [3.802, 5.15, 5.746], [4.447, 10.034, 9.692], [7.519, 1.617, 12.298], [8.996, 0.065, 7.052], [1.927, 5.812, 10.395], [7.34, 3.219, 12.188], [0.916, 9.347, 7.654], [9.515, 4.999, 12.162], [5.688, 2.558, 9.476], [6.372, 7.478, 11.785], [6.688, 1.162, 6.165], [0.918, 8.439, 10.778], [2.917, 7.122, 7.262], [8.563, 6.046, 11.426], [1.539, 0.99, 18.83], [4.037, 5.188, 18.242], [9.544, 2.512, 17.895], [6.866, 0.389, 22.996], [9.712, 8.217, 17.258], [2.005, 1.677, 13.671], [8.796, 6.166, 21.356], [3.674, 7.552, 19.427], [4.655, 3.907, 15.71], [10.06, 4.125, 20.615], [7.844, 8.691, 16.568], [9.23, 9.133, 14.188], [2.858, 7.796, 17.55], [10.284, 9.725, 15.777], [6.376, 0.363, 13.436], [5.592, 6.519, 18.352], [0.331, 2.503, 19.529], [5.394, 5.966, 21.866], [9.19, 7.858, 19.244], [5.766, 2.371, 20.004], [1.656, 3.817, 18.334], [3.707, 9.557, 21.824], [6.319, 9.527, 17.516], [10.4, 6.084, 19.984], [7.733, 7.744, 20.65], [7.324, 0.85, 17.061], [2.498, 2.097, 16.244], [7.322, 8.765, 13.719], [6.778, 4.967, 22.84], [7.921, 5.976, 14.233], [0.498, 7.667, 21.12], [5.626, 10.008, 21.806], [3.088, 0.61, 17.554], [6.54, 8.335, 19.08], [7.54, 2.832, 20.907], [6.434, 6.081, 20.127], [9.39, 5.622, 18.288], [4.291, 2.388, 18.392], [2.118, 2.629, 20.741], [0.983, 7.85, 18.286], [2.87, 0.701, 20.569], [6.192, 8.036, 21.976], [6.741, 5.669, 16.922], [6.29, 5.036, 14.929], [9.924, 7.338, 15.268], [6.512, 0.421, 20.189], [4.752, 4.253, 20.843], [5.368, 6.704, 14.173], [3.64, 6.697, 22.368], [3.007, 4.246, 19.874], [4.944, 8.005, 17.086], [9.264, 0.878, 16.575], [8.675, 9.423, 21.268], [10.019, 0.957, 20.711], [3.864, 10.257, 19.139], [9.031, 2.553, 22.946], [9.632, 4.724, 15.844], [1.967, 5.792, 20.334], [4.587, 1.443, 21.393], [2.888, 4.273, 16.757], [7.299, 3.372, 15.726], [8.308, 1.082, 21.827], [2.566, 9.478, 16.49], [10.309, 9.482, 20.08], [8.432, 4.208, 22.041], [2.54, 6.237, 16.326], [9.7, 10.101, 18.153], [4.932, 0.346, 16.73], [2.59, 7.825, 21.124], [1.585, 9.756, 20.872], [8.366, 4.195, 17.384], [5.801, 2.26, 16.653], [9.817, 1.639, 13.057], [3.012, 10.076, 14.225], [6.735, 3.195, 18.302], [10.457, 2.006, 15.252], [9.914, 9.905, 12.359], [4.02, 3.007, 13.282], [2.03, 6.23, 14.136], [8.768, 3.735, 12.863]]}, "structure_after_r2SCAN": {"cell_angstrom": [10.5, 10.5, 28.0], "elements": "Si O O Si Si Si Si O O Si Si O Si O O O O O O Si O O Si O O O O Si O Si O Si O O O O O O Si O O O Si O Si O Si Si O Si O Si Si O O Si O O O O O O O Si O Si O O O O O O O O O O Hf O O O O O O Hf Hf O Hf Hf Hf Hf O Hf O O Hf Hf Hf O O O O O O Hf Hf O O O O O O O Hf O O Hf O O O O O Hf O Hf O O O O O O O Hf O Hf O Hf Hf O O O Hf O Hf Hf Ca Ca O O O Ca Ca O", "tags": "11100111110010101000110110011010100010101011100001110010100110110111010111121121121111111211121121112122112111212211122121112212122112112111221111111111", "positions_angstrom": [[1.713, 2.662, 14.908], [4.331, 4.748, 10.295], [4.978, 9.383, 13.281], [3.596, 3.694, 6.394], [5.059, 10.08, 8.214], [9.671, 6.056, 14.717], [3.414, 5.886, 11.103], [8.563, 0.609, 14.512], [10.521, 5.858, 13.284], [2.355, 8.625, 11.57], [6.963, 6.134, 7.981], [6.933, 4.547, 8.272], [10.064, 9.375, 10.797], [4.485, 0.013, 5.004], [6.335, 4.135, 12.97], [4.47, 0.942, 7.518], [2.762, 10.242, 11.475], [0.477, 1.61, 7.661], [4.698, 9.013, 7.066], [1.615, 8.083, 6.853], [3.36, 5.315, 12.578], [10.238, 5.854, 9.1], [4.222, 6.594, 6.347], [0.153, 4.314, 11.161], [2.076, 4.25, 14.865], [10.227, 4.294, 7.003], [6.672, 10.283, 8.38], [5.984, 8.1, 13.253], [4.938, 1.172, 11.974], [5.058, 1.201, 6.0], [7.762, 3.684, 10.589], [3.952, 9.093, 5.602], [10.096, 10.469, 9.554], [4.401, 7.62, 5.066], [2.312, 8.982, 5.644], [0.42, 6.954, 6.78], [3.536, 7.556, 11.094], [8.428, 6.353, 7.279], [4.277, 3.33, 9.471], [5.656, 6.439, 7.089], [2.064, 8.423, 13.133], [4.059, 3.789, 7.942], [3.929, 0.684, 10.811], [3.374, 2.109, 10.138], [7.157, 3.241, 9.165], [4.502, 2.638, 5.55], [7.608, 0.792, 7.482], [0.862, 3.185, 7.478], [8.03, 2.126, 8.353], [7.69, 7.286, 10.785], [5.663, 1.761, 14.536], [0.838, 4.947, 9.853], [9.959, 5.845, 7.519], [2.048, 3.235, 6.378], [8.709, 8.514, 10.549], [10.395, 0.1, 7.915], [6.972, 6.939, 9.375], [1.39, 3.783, 8.905], [3.802, 5.15, 5.746], [4.467, 10.098, 9.698], [7.618, 1.747, 12.265], [8.996, 0.065, 7.052], [2.028, 5.873, 10.274], [7.485, 3.352, 12.169], [0.916, 9.347, 7.654], [9.643, 5.116, 12.136], [5.725, 2.6, 9.513], [6.447, 7.574, 11.769], [6.688, 1.162, 6.165], [0.952, 8.509, 10.714], [2.917, 7.122, 7.262], [8.626, 6.104, 11.401], [1.852, 1.196, 18.706], [4.361, 5.358, 18.136], [9.842, 2.721, 17.812], [7.2, 0.594, 22.884], [10.117, 8.376, 17.19], [2.172, 1.899, 13.558], [9.13, 6.371, 21.244], [4.058, 7.719, 19.32], [4.934, 4.132, 15.642], [10.394, 4.33, 20.502], [8.223, 8.902, 16.291], [9.216, 9.246, 14.32], [3.225, 8.039, 17.436], [10.575, 9.917, 15.658], [6.42, 0.524, 13.342], [5.888, 6.721, 18.282], [0.655, 2.7, 19.424], [5.728, 6.171, 21.753], [9.542, 8.038, 19.148], [6.107, 2.581, 19.902], [1.974, 4.012, 18.244], [4.041, 9.762, 21.712], [6.672, 9.699, 17.336], [10.73, 6.281, 19.893], [8.067, 7.949, 20.537], [7.632, 1.048, 17.016], [2.763, 2.294, 16.12], [7.303, 9.03, 13.659], [7.112, 5.172, 22.727], [8.169, 6.316, 14.23], [0.832, 7.872, 21.007], [5.96, 10.213, 21.693], [3.4, 0.813, 17.425], [6.933, 8.533, 18.904], [7.874, 3.037, 20.794], [6.776, 6.289, 20.013], [9.796, 5.869, 18.111], [4.611, 2.556, 18.272], [2.452, 2.834, 20.628], [1.359, 8.189, 18.218], [3.204, 0.906, 20.456], [6.526, 8.242, 21.864], [7.057, 5.881, 16.856], [6.55, 5.257, 14.891], [10.297, 7.472, 15.239], [6.846, 0.626, 20.076], [5.086, 4.458, 20.73], [5.517, 6.873, 14.17], [3.974, 6.902, 22.255], [3.336, 4.449, 19.78], [5.275, 8.192, 16.955], [9.56, 1.066, 16.511], [9.009, 9.628, 21.155], [10.353, 1.162, 20.599], [4.127, 10.408, 19.004], [9.365, 2.758, 22.833], [9.874, 4.863, 15.706], [2.301, 5.997, 20.221], [4.921, 1.648, 21.28], [3.17, 4.493, 16.671], [7.576, 3.59, 15.647], [8.642, 1.287, 21.714], [2.891, 9.687, 16.352], [10.651, 9.69, 19.975], [8.766, 4.414, 21.928], [2.804, 6.465, 16.283], [9.974, 10.272, 18.058], [5.27, 0.518, 16.654], [2.924, 8.03, 21.011], [1.919, 9.961, 20.76], [8.682, 4.411, 17.298], [6.108, 2.451, 16.574], [9.969, 1.707, 13.032], [2.985, 10.221, 14.079], [7.05, 3.415, 18.208], [10.693, 2.212, 15.184], [9.928, 9.941, 12.346], [4.19, 3.251, 13.275], [2.199, 6.43, 14.108], [8.907, 3.855, 12.856]]}, "run_times": ["melt and quench of 2 cells with the learned potential PET-MAD, 64 runs (152 atoms): 1,801 to 5,402 s each on 4 vCPUs (AMD EPYC, Intel Xeon).", "r²SCAN relaxation, 128 runs (152 atoms): 85 to 883 s each on 16 vCPUs (AMD EPYC, Intel Xeon).", "HSE06 single point, 4 runs (152 atoms): 352 to 643 s each on 16 vCPUs (AMD EPYC, Intel Xeon)."]}